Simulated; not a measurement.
{"formula": "V2Ru3Pd3", "space_group": "Pmmm", "property": "relaxed structure and formation energy", "method": {"name": "r²SCAN", "program": "dft", "known_error": "On alloys and other crystals with few anions or none in our tests, it missed measured formation enthalpies by 0.05 eV per atom and volumes by 1.5% on average. Its competing phases and elements may have used any of our builds. Put on one zero, their energies agreed within 0.13 meV per atom in nine of ten, but about one magnetic run in fifty ended in another state."}, "notes": ["A learned potential took the relaxation's first steps, and DFT finished it. No distortion of lower symmetry was looked for, except any that an order of spins or orbitals brings, so the crystal may be unstable against one.", "The hull is built from a list of measured and predicted phases of these elements, in the same method. Most of those were relaxed by a learned potential and then loosely by DFT, which in a few left the potential's cell as it was.", "In our tests the cohesive energies of 22 transition metals missed by 0.4 eV per atom on average, and a compound carries its elements' errors in proportion.", "The states at the Fermi level are averaged over about 0.1 eV.", "A label such as Ru1 counts that element's sites, in the structure's order.", "The formation energy is relative to bcc V, hcp Ru and fcc Pd (ferromagnetic in r²SCAN, unlike the real metal; the moments lower that metal by about 10 meV per Pd atom).", "Our list of phases has no other structure of this formula, so none was compared."], "values": {"formation_energy_eV_per_atom": -0.124, "energy_above_hull_meV_per_atom": 113, "cohesive_energy_eV_per_atom": 5.19, "band_gap_eV": 0.0, "states_at_fermi_level_per_eV_per_atom": 0.68, "unenhanced_sommerfeld_coefficient_mJ_per_K2_per_mol_of_atoms": 1.59, "density_g_per_cm3": 10.92, "volume_Å3_per_atom": 13.77, "magnetic_order": "none", "dimensions_of_bonding": 3, "is_polar": false, "nearest_neighbours_Å": {"V–Ru": 2.61, "Ru–Pd": 2.65, "Pd–Pd": 2.66}, "neighbours": {"V": "6 Ru (2 at 2.61, 2 at 2.65 and 2 at 2.70 Å) and 6 Pd (4 at 2.72 and 2 at 2.74 Å) [cuboctahedron]", "Ru1": "4 V at 2.61 Å, 4 Pd at 2.69 Å and 4 Ru at 2.72 Å [cuboctahedron]", "Ru2": "8 Pd (4 at 2.70 and 4 at 2.72 Å) and 4 V at 2.70 Å [cuboctahedron]", "Ru3": "4 V at 2.65 Å, 4 Pd at 2.65 Å and 4 Ru at 2.72 Å [cuboctahedron]", "Pd1": "4 Pd at 2.66 Å, 4 Ru at 2.72 Å and 4 V at 2.74 Å [cuboctahedron]", "Pd2": "6 Ru (2 at 2.65, 2 at 2.69 and 2 at 2.70 Å), 2 Pd at 2.66 Å and 4 V at 2.72 Å [cuboctahedron]"}, "shortest_distances_of_other_pairs_Å": {"V–V": 3.59}, "lowest_mixture_of_other_formulas": [{"formula": "V3Ru5", "space_group": "Pbam", "share_of_atoms": 0.467, "formation_energy_eV_per_atom": -0.29, "structure_is_by_analogy": true}, {"formula": "VPd5", "space_group": "Cmmm", "share_of_atoms": 0.45, "formation_energy_eV_per_atom": -0.224, "structure_is_from": "Alexandria"}, {"formula": "Ru", "share_of_atoms": 0.083}], "energy_above_that_mixture_meV_per_atom": 113}, "structure": {"cell": {"a": 3.798, "b": 3.904, "c": 7.428}, "sites": [["V", "2q", 0, 0, 0.2416], ["Ru", "1b", 0.5, 0, 0], ["Ru", "1d", 0.5, 0, 0.5], ["Ru", "1e", 0, 0.5, 0], ["Pd", "1g", 0, 0.5, 0.5], ["Pd", "2t", 0.5, 0.5, 0.2496]], "relaxed_in": "r²SCAN", "before_relaxation": {"source": "a guess, made by putting other elements into a known structure and scaling its cell", "space_group": "Pmmm", "cell": {"a": 3.83, "b": 3.935, "c": 7.476}, "sites": [["V", "2q", 0, 0, 0.244], ["Ru", "1b", 0.5, 0, 0], ["Ru", "1d", 0.5, 0, 0.5], ["Ru", "1e", 0, 0.5, 0], ["Pd", "1g", 0, 0.5, 0.5], ["Pd", "2t", 0.5, 0.5, 0.2495]]}}, "notes_on_the_results": {"notes": ["No lower state came from starting with parallel or opposed spins."]}, "run_times": {"relaxation_and_ground_state": ["The learned potential PET-OMat, first guess at the structure, which DFT may not use (8 atoms): 8 s on 4 vCPUs (AMD EPYC).", "r²SCAN single point, 10 runs (8 atoms): from 9 s (392 k-points, light settings) to 29 s (392 k-points, spin-polarised, light settings) on 4 vCPUs (AMD EPYC), summing to 3.2 min.", "r²SCAN single point, 5 runs (16 atoms, spin-polarised, light settings): from 12 s (224 k-points) to 19 s (245 k-points) on 16 vCPUs (AMD EPYC), summing to 79 s.", "r²SCAN relaxation (8 atoms, 392 k-points, 5 steps): 9 s on 16 vCPUs (AMD EPYC).", "r²SCAN single point with band energies (8 atoms, 392 k-points, bands at 342 k-points): 10 s on 16 vCPUs (AMD EPYC).", "Together these used 39 vCPU-minutes."]}}